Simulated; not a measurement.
{"material": "amorphous Al₅₄Mg₂₄Si₁₇B₅ oxide", "nominal_atomic_percent": {"Al": 21.91, "B": 2.03, "Mg": 9.74, "O": 59.43, "Si": 6.9}, "how_its_cells_were_made": "The learned potential PET-MAD-S 1.6 cooled 6 melts of about 101 atoms (starting temperature 3400 to 3900 K) at 92 to 110 K/ps, with its pressure corrected to DFT's, to 45% of their starting temperature, and then to 300 K in a few ps. VASP, in r²SCAN+rVV10 without spin, then relaxed each glass's atoms and volume at 0 K. Springs kept the hot anions from pairing. So fast a quench leaves more disorder than a real glass has, and the composition may really crystallise or unmix.", "cell": "Number 2 of 6. One cell's values scatter about the glass's.", "atoms_in_the_cell": {"Al": 22, "B": 2, "Mg": 10, "O": 60, "Si": 7}, "structure": {"method": "A learned potential's quench, last relaxed in r²SCAN+rVV10 by our DFT code.", "cubic_cell_side_angstrom": 10.244, "positions_angstrom": {"Al": [[1.01, 0.78, 6.13], [3.64, 2.55, 7.07], [10.1, 2.08, 2.57], [4.25, 3.18, 4.39], [8.02, 9.92, 2.11], [8.31, 6.86, 2.25], [8.31, 10.14, 9.83], [0.15, 6.6, 4.69], [6.55, 3.6, 7.03], [2.55, 8.08, 3.83], [3.23, 9.65, 6.57], [4.83, 8.58, 9.23], [9.82, 6.42, 9.44], [3.32, 5.65, 4.51], [0.34, 8.37, 1.48], [4.04, 5.3, 7.8], [5.29, 6.05, 2.64], [8.79, 2.09, 7.04], [0.85, 3.63, 5.13], [7.23, 7.68, 8.23], [1.66, 8.73, 8.81], [3.08, 9.6, 1.02]], "B": [[0.32, 1.22, 8.96], [5.91, 9.23, 1.34]], "Mg": [[9.82, 8.74, 7.11], [8.14, 4.01, 4.06], [0.12, 4.91, 1.99], [8.97, 3.41, 9.61], [1.01, 3.96, 7.88], [5.16, 10.12, 4.39], [8.74, 5.56, 6.83], [6.32, 5.45, 10.04], [1.49, 3.02, 0.56], [7.67, 8.19, 4.81]], "O": [[9.52, 9.69, 0.95], [0.38, 2.51, 6.5], [7.74, 1.16, 0.89], [4.61, 1.89, 8.48], [1.6, 1.77, 2.13], [3.35, 3.44, 10.15], [7.09, 9.01, 0.67], [0.11, 4.8, 9.33], [4.42, 5.99, 6.09], [2.87, 4.04, 7.4], [1.29, 0.99, 4.42], [2.58, 3.92, 4.69], [8.96, 0.83, 3.29], [5.0, 2.95, 5.99], [6.84, 6.21, 1.69], [8.37, 8.41, 2.99], [4.65, 5.39, 1.06], [8.24, 6.31, 8.64], [3.37, 8.85, 8.28], [9.66, 6.85, 0.96], [3.56, 9.01, 4.96], [9.25, 7.44, 5.74], [8.3, 9.05, 8.41], [2.68, 1.18, 6.67], [1.94, 4.93, 1.3], [6.69, 7.44, 6.54], [0.87, 7.96, 3.11], [7.12, 10.09, 4.89], [4.96, 0.1, 6.51], [5.77, 7.18, 9.04], [9.85, 3.12, 1.18], [1.93, 6.66, 4.89], [7.1, 3.01, 2.75], [8.11, 2.39, 5.3], [3.74, 6.88, 3.18], [3.89, 1.58, 3.74], [0.12, 5.06, 5.84], [5.59, 4.56, 8.18], [9.22, 5.81, 3.41], [0.73, 10.21, 8.84], [6.2, 6.87, 4.16], [4.67, 8.83, 0.77], [5.9, 9.95, 8.9], [9.14, 1.4, 8.82], [7.24, 3.71, 0.14], [3.2, 5.93, 9.23], [8.34, 3.72, 7.6], [3.22, 0.83, 0.16], [0.5, 7.51, 8.47], [5.36, 2.1, 0.91], [9.36, 0.41, 6.08], [6.02, 9.83, 2.53], [1.41, 9.32, 6.6], [6.93, 1.75, 7.45], [10.15, 3.41, 3.7], [4.77, 4.69, 3.74], [6.99, 4.93, 5.76], [1.81, 8.56, 0.41], [2.77, 9.74, 2.71], [1.06, 2.32, 9.07]], "Si": [[8.34, 0.86, 4.82], [3.25, 5.08, 0.37], [5.7, 0.77, 7.75], [6.91, 2.57, 1.24], [6.0, 6.27, 5.64], [2.43, 0.99, 3.3], [4.19, 2.05, 10.1]]}}, "density": {"method": "The volume that VASP's r²SCAN+rVV10 gave after the learned potential's quench.", "known_error": "It was 4% from the measured density (root mean square) in 45 oxide glasses and dense films.", "g_per_cm3": 3.11}, "thermal_conductivity": {"method": "Calculated by the harmonic theory of Allen and Feldman, in r²SCAN+rVV10 without spin, by our plane-wave PAW DFT code. That relaxed the cell's atoms again at its volume, to 0.003 eV/Å, and found its force constants by perturbation theory, at 500 eV and Γ. They were interpolated to 4×4×4 wavevectors, with the long-ranged forces of the Born charges. A mode's diffusivity sums its couplings to the others by the heat flux, and we gave that sum's delta function a Gaussian's standard deviation of 1.5 meV, which is four spacings of the lower half of the modes. The modes have Bose–Einstein statistics, and the structure is frozen at every temperature. Anharmonicity, the long free paths of sound waves, any electrons' heat and a film's interfaces are left out.", "known_error": "It usually reads low, and it failed its check on films. For about 55 bulk oxide glasses at room temperature, it gave a median 0.8 of the measured value, and 0.65 to 1.1 for eight in ten. About a quarter of those were measured as diffusivities, which we multiplied by our own heat capacities. For 19 oxide and nitride films the median was 0.8 too, but that range was 0.5 to 1.6, and it predicted the changes between one laboratory's films no better than assuming none. In–Zn and In–Ga–Zn oxides read 0.45 to 0.75, and no oxide of Hf or Zr could be checked. Other temperatures are nearly unchecked, and the cold values can be much lower still, as Si₃N₄'s was at 100 K.", "at_300_k_w_per_m_k": 1.35, "along_x_y_and_z_at_300_k_w_per_m_k": [1.51, 1.16, 1.38], "by_temperature_w_per_m_k": {"100 K": 0.543, "150 K": 0.849, "200 K": 1.07, "250 K": 1.23, "300 K": 1.35, "400 K": 1.5, "500 K": 1.58, "600 K": 1.63}}, "dielectric_response": {"method": "Perturbation theory in r²SCAN+rVV10 by our DFT code, on a shifted 2×2×2 mesh, with the ions' part from the harmonic modes at Γ. One soft mode can dominate that part in a cell.", "known_error": "These weren't themselves checked against measurements. In 356 oxide cells both constants were a median 2% above those of a method in VASP, whose static constant erred by about 25% against measured oxides. That one was 1.6 to 1.8 times too high for five of nine films with much La or Zr, and only 0.4 to 0.6 of the four highest measured constants, those of Nb₂O₅, SrTa₂O₆, LaLuO₃ and a bismuth borate.", "electronic_dielectric_constant": 2.78, "static_dielectric_constant": 9.74, "mean_born_charges_e": {"Al": 2.77, "B": 2.03, "Mg": 2.08, "O": -1.8, "Si": 3.15}}, "run_times": ["r²SCAN+rVV10 relaxation, perturbation theory with a field and Allen–Feldman sums in our DFT code (101 atoms): 323 s on 16 vCPUs (AMD EPYC)."]}